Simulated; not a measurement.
{"formula": "BaIrF6", "space_group": "R-3", "property": "phonon spectrum", "method": {"name": "harmonic phonons by finite displacements in r²SCAN", "program": "The DFT code for the forces and phonopy 4.13 for the interpolation, with our own scripts for the force constants and sums", "known_error": "In our tests of r²SCAN on magnetic insulators, mostly with a U, the highest optical frequency at Γ, without any longitudinal shift, was typically 1% from the measured one and at worst 35% (17 crystals), and the entropy, which lacks the spins' part, up to 22% too low (4)."}, "notes": ["The force constants are from frozen waves at 12 distinct wavevectors, on a superlattice that is at least 12 Å across.", "Its magnetic state has less symmetry than its space group, as has any distortion that comes with it, which can split modes, and where it makes two kinds of one named point, the softer is listed.", "The LO–TO splitting is from Born charges and ε∞ found by perturbation theory with PBEsol+U, on the crystal as relaxed in PBEsol+U, with a U of 2.5 eV on Ir, so the longitudinal modes and the highest frequency are less sure than the rest.", "The optical frequencies at Γ are without the shift of the longitudinal modes.", "The sums over the modes are given whether or not the crystal survives to each temperature, and leave out anharmonicity, thermal expansion and the spins' part.", "An instability between the calculated wavevectors could be missed, as could a weak one to a uniform strain.", "The Debye temperature is that of a Debye spectrum with the same mean frequency, and can lie far from the usual one, which rests on the sound waves.", "The dispersion's lines are in the reciprocal axes of the conventional cell, and run from Γ up to the wave that doubles the primitive cell. A point with * is interpolated, which is least sure for the lowest branches, and can make a real mode imaginary. At ζ = 0 the longitudinal modes have their shift for that direction. The moments make some equivalent directions unlike. Each line is only one of those, and its indices don't say which.", "Wavevectors q are in the reciprocal axes of the conventional cell. After ≡ comes the shortest equivalent one.", "The values leave out spin–orbit coupling.", "The remaining notes are on the crystal's structure and ground state.", "With spin–orbit coupling a gap in r²SCAN is usually too narrow, so it needn't be nearer the real one than the gap without.", "The magnetic orders were compared without spin–orbit coupling, which is strong on Ir, and can change which is lowest.", "r²SCAN can choose the wrong magnetic order, or give one to a crystal that really has none."], "caution": "The crystal's structure or ground state is in some doubt; see the notes after the results.", "values": {"has_imaginary_modes": false, "highest_frequency_cm-1": 626, "optical_frequencies_at_gamma_cm-1": [88, 90, 93, 111, 141, 156, 213, 219, 219, 233, 238, 247, 250, 278, 299, 515, 527, 537, 554, 555, 616], "highest_longitudinal_frequency_at_gamma_cm-1": 617, "frequencies_at_zone_boundary_cm-1": {"q = (0, 1/2, 1)": [49, 60, 73, 85, 96, 102, 117, 119, 151, 185, 204, 235, 236, 245, 251, 253, 290, 301, 516, 518, 540, 574, 594, 606], "q = (1/2, 0, 1/2)": [57, 59, 75, 78, 96, 99, 115, 134, 144, 191, 214, 226, 236, 245, 247, 266, 277, 315, 517, 522, 526, 567, 608, 626], "q = (0, 0, 3/2) ≡ (0, 1, 1/2)": [79, 84, 85, 91, 93, 100, 107, 112, 151, 191, 193, 197, 232, 239, 250, 272, 280, 328, 523, 534, 544, 558, 570, 609]}, "dispersion_cm-1": {"(ζ, 0, 0)": {"ζ = 0": [0, 0, 0, 90, 93, 111, 130, 141, 156, 213, 219, 224, 233, 238, 247, 255, 279, 299, 517, 527, 537, 555, 614, 616], "ζ = 3/8*": [30, 40, 59, 87, 102, 110, 118, 128, 151, 201, 210, 226, 234, 244, 252, 256, 283, 302, 511, 526, 532, 567, 609, 612], "ζ = 3/4*": [51, 70, 76, 79, 93, 107, 117, 127, 140, 196, 205, 212, 240, 248, 251, 264, 281, 308, 514, 524, 537, 580, 590, 607], "ζ = 9/8*": [56, 64, 73, 81, 100, 115, 120, 123, 131, 196, 205, 215, 234, 249, 255, 267, 278, 306, 517, 529, 544, 570, 590, 607], "ζ = 3/2": [53, 64, 75, 83, 108, 109, 117, 122, 140, 195, 204, 223, 230, 249, 254, 262, 284, 302, 518, 539, 548, 557, 590, 608]}, "(ζ, ζ, 0)": {"ζ = 0": [0, 0, 0, 90, 90, 111, 131, 141, 156, 213, 219, 221, 234, 239, 247, 253, 280, 299, 526, 527, 537, 555, 607, 616], "ζ = 1/6*": [24, 29, 51, 86, 101, 113, 118, 134, 151, 203, 211, 232, 233, 242, 251, 255, 280, 301, 514, 535, 536, 559, 602, 615], "ζ = 1/4*": [36, 42, 73, 82, 101, 115, 115, 125, 148, 196, 209, 230, 236, 244, 250, 260, 279, 304, 511, 534, 537, 564, 598, 613], "ζ = 1/3*": [45, 53, 79, 87, 94, 113, 117, 123, 145, 192, 208, 228, 238, 243, 251, 263, 276, 307, 512, 533, 539, 567, 593, 610], "ζ = 1/2": [53, 64, 74, 84, 97, 107, 118, 126, 144, 192, 207, 226, 235, 245, 255, 262, 272, 310, 516, 531, 545, 567, 586, 608]}, "(0, 0, ζ)": {"ζ = 0": [0, 0, 0, 88, 90, 93, 141, 153, 156, 213, 219, 219, 234, 240, 247, 251, 279, 309, 525, 527, 537, 554, 610, 616], "ζ = 3/8*": [28, 30, 67, 89, 94, 98, 127, 131, 147, 209, 210, 226, 236, 244, 252, 253, 279, 311, 516, 525, 542, 571, 607, 617], "ζ = 3/4": [49, 57, 74, 88, 95, 108, 119, 120, 136, 200, 207, 220, 242, 247, 255, 264, 277, 305, 515, 520, 547, 579, 604, 606], "ζ = 9/8*": [59, 68, 79, 87, 95, 111, 113, 123, 138, 194, 201, 207, 234, 248, 251, 270, 278, 314, 519, 529, 540, 571, 581, 607], "ζ = 3/2": [79, 84, 85, 91, 93, 100, 107, 112, 151, 191, 193, 197, 232, 239, 250, 272, 280, 328, 523, 534, 544, 558, 570, 609]}}, "density_of_states": {"bin_width_cm-1": 40, "percent_of_modes": [1, 12, 16, 9, 4, 13, 14, 6, 0, 0, 0, 0, 4, 9, 6, 6]}, "mean_frequency_cm-1": 268, "mean_frequency_by_element_cm-1": {"Ba": 92, "Ir": 190, "F": 310}, "debye_temperature_of_the_mean_frequency_K": 513, "widest_gap_cm-1": 182, "branch_groups": [{"branches": 9, "range_cm-1": [0, 156], "kinetic_energy_percent": {"F": 44, "Ba": 33, "Ir": 23}}, {"branches": 8, "range_cm-1": [179, 290], "kinetic_energy_percent": {"F": 96}}, {"branches": 1, "range_cm-1": [299, 328], "kinetic_energy_percent": {"F": 87, "Ir": 13}}, {"branches": 6, "range_cm-1": [510, 626], "kinetic_energy_percent": {"F": 91}}], "zero_point_energy_meV_per_atom": 49.8, "vibrational_free_energy_meV_per_atom": {"50 K": 49, "100 K": 46, "200 K": 31, "298 K": 7, "600 K": -106, "1000 K": -313}, "vibrational_entropy_J_per_K_mol_atoms": {"50 K": 3.2, "100 K": 9.1, "200 K": 19.5, "298 K": 27.4, "600 K": 43.2, "1000 K": 55.5}, "isochoric_heat_capacity_J_per_K_mol_atoms": {"50 K": 5.7, "100 K": 11.8, "200 K": 18.1, "298 K": 21.0, "600 K": 23.8, "1000 K": 24.5}, "isochoric_specific_heat_at_298_K_J_per_g_K": 0.379, "mean_on_site_force_constant_N_per_m": {"Ba": 78, "Ir": 813, "F": 142}, "rms_displacement_along_one_axis_at_298_K_Å": {"Ba": 0.101, "Ir": 0.086, "F": 0.124}, "rms_displacement_along_one_axis_at_0_K_Å": {"Ba": 0.039, "Ir": 0.031, "F": 0.065}, "rms_displacement_by_axis_at_298_K_Å": {"Ba": {"c": 0.097, "perpendicular to c": 0.102}, "Ir": {"c": 0.084, "perpendicular to c": 0.087}, "F": {"c": 0.123, "perpendicular to c": 0.124}}}, "structure": {"cell": {"a": 7.387, "c": 7.267}, "sites": [["Ba", "3a", 0, 0, 0], ["Ir", "3b", 0, 0, 0.5], ["F", "18f", 0.068, 0.2318, 0.6664]], "relaxed_in": "r²SCAN", "starting_structure": "a measured one from the Crystallography Open Database"}, "ground_state": {"method": "r²SCAN", "program": "dft", "energy_above_hull_meV_per_atom": 0, "magnetic_order": "ferromagnetic", "kind_of_order_is_decided_in_this_method": false}, "notes_on_the_results": {"notes": ["The zone's boundary is listed only where a wave doubles the cell. The softest mode there has 40% of its kinetic energy on Ir, 38% on Ba and 22% on F, and moves the atoms mostly along c.", "The forces are those of its calculated ferromagnetic order at 0 K.", "The remaining notes are on the crystal's structure and ground state.", "Learned potentials relaxed some other structures of this formula and put them higher, and DFT didn't calculate them, so one may still be lower.", "The magnetic order is undecided, since the lowest states are too close to rank with confidence.", "A distortion to a lower symmetry strains the crystal by up to 2.4% and shifts atoms by up to 0.02 Å, which is averaged out in the structure that is given.", "Without a U, the gap in r²SCAN of a compound with moments on an open d shell can be several times too narrow."]}, "run_times": {"this_property": ["r²SCAN single point, 172 runs (spin-polarised): from 19 s (8 atoms, 576 k-points) to 5.7 min (32 atoms, 144 k-points) on 16 vCPUs, summing to 4.1 h.", "PBEsol+U single point, 4 runs (8 atoms, spin-polarised): from 8 s (48 k-points, light settings) to 11 s (96 k-points) on 4 vCPUs (AMD EPYC), summing to 36 s.", "PBEsol+U search for the lowest filling of the orbitals, 2 runs (8 atoms, 3×3×3 k-mesh, spin-polarised, light settings): 5 to 23 s each on 4 vCPUs (AMD EPYC).", "PBEsol+U relaxation, 2 runs (8 atoms, spin-polarised): 15 s (96 k-points, 10 steps) and 16 s (360 k-points, 2 steps) on 16 vCPUs (AMD EPYC).", "PBEsol+U single point with band energies, 2 runs (8 atoms, 360 k-points, spin-polarised): 13 s (bands at 60 k-points) and 20 s (bands at 307 k-points) on 16 vCPUs (AMD EPYC).", "PBEsol+U DFPT permittivity and Born charges with their ground state (8 atoms, 240 k-points, spin-polarised): 1.9 min on 16 vCPUs (AMD EPYC).", "phonopy, phonon spectrum and thermal properties from given force constants (8 atoms): 4 s on 4 vCPUs (AMD EPYC).", "phonopy, phonon density of states from given force constants (8 atoms): 4 s on 4 vCPUs (AMD EPYC).", "phonopy, phonon dispersion from given force constants (8 atoms): 2 s on 4 vCPUs (AMD EPYC).", "Together these used 66 vCPU-hours."]}}